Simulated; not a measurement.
{"formula": "Ca2La", "space_group": "Cmcm", "property": "plasma frequency and Fermi velocity", "method": {"name": "r²SCAN", "program": "The DFT code and BoltzTraP2 26.3.1", "known_error": "In our tests on 28 metals, its plasma frequencies missed the measured ones by 13% in the median and were mostly too high, most of all in the magnets Fe and FeSn, at 1.7 and 2.6 times the measured."}, "notes": ["BoltzTraP2 interpolated the bands from 1065 irreducible k-points. The sums over the Fermi surface are at 300 K, without spin–orbit coupling. The plasma frequency is Drude's, unscreened. All electrons are taken to have one mean free path λ, which isn't calculated. Correlations that make electrons heavier are left out.", "These are the figures of the magnetic order that is given, and can change much with that order.", "The remaining notes are on the crystal's structure and ground state.", "r²SCAN can give a metal moments that are too large, or that the real one lacks, and can choose the wrong order."], "structure": {"cell": {"a": 3.821, "b": 20.691, "c": 6.266}, "sites": [["Ca", "4c", 0, 0.0563, 0.25], ["Ca", "4c", 0, 0.3867, 0.25], ["La", "4c", 0, 0.7245, 0.25]], "relaxed_in": "r²SCAN", "starting_structure": "a calculated one from the Alexandria database"}, "values": {"plasma_frequency_eV": 2.1, "rms_fermi_velocity_1e5_m_per_s": 3.02, "resistivity_times_mean_free_path_1e-16_ohm_m2": 36.0, "lowest_plasma_frequency_eV": 1.46, "highest_plasma_frequency_eV": 2.55, "resistivity_times_mean_free_path_along_best_axis_1e-16_ohm_m2": 25.2, "resistivity_times_mean_free_path_along_worst_axis_1e-16_ohm_m2": 64.5, "spin_polarisation_of_current_percent": 15}, "ground_state": {"method": "r²SCAN", "program": "dft", "energy_above_hull_meV_per_atom": 16, "magnetic_order": "ferromagnetic"}, "notes_on_the_results": {"notes": ["The plasma frequency is 2.55 eV along c, 2.14 along a and 1.46 along b, with a root mean square of 2.10.", "The resistivity times λ is 25.2 × 10⁻¹⁶ Ω m² along c, 35.3 along a and 64.5 along b, with a harmonic mean of 36.0.", "The mean plasma frequency is 1.59 eV for the majority spin and 1.36 eV for the minority spin, which add in squares. In these sums the two spins have 0.46 and 0.31 states per eV and atom, with root-mean-square velocities of 2.97 and 3.09 × 10⁵ m/s. With one relaxation time, the current's spin polarisation is 15%, in favour of the majority spin."]}, "run_times": {"this_property": ["r²SCAN single point with band energies, 7 runs (6 atoms, 360 k-points, spin-polarised): from 29 s (bands at 390 k-points) to 56 s (bands at 1,065 k-points) on 16 vCPUs (AMD EPYC), summing to 4.3 min.", "BoltzTraP2, band interpolation and Boltzmann transport, 4 runs (6 atoms, 12 bands): from 4 s (68 irreducible k-points) to 8 s (1,065 irreducible k-points) on 4 vCPUs (AMD EPYC), summing to 20 s.", "Together these used 71 vCPU-minutes."]}}